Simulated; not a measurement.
{"formula": "NaMgTiCl6", "space_group": "C2/c", "property": "band gap", "method": {"name": "HSE06, without phonons or spin–orbit coupling", "program": "dft", "known_error": "In our tests on 44 magnetic insulators of 3d metals, HSE06 missed the measured gap, mostly an edge of absorption, by 0.7 eV on average, and was usually too wide."}, "notes": ["Excitations within a partly filled d shell can absorb light far below this gap.", "Coordinates of k are in the reciprocal axes of the conventional cell.", "The remaining notes are on the crystal's structure and ground state.", "The crystal's structure is within 0.1 Å of space group P-31c.", "r²SCAN+U can choose the wrong magnetic order, or give one to a crystal that really has none.", "A U can give moments to a compound with one d electron that really has none, as it does the metal SrVO₃, and VO₂, whose ions really pair.", "With a U, an order of the d orbitals can distort a crystal far more than it really does."], "caution": "The crystal's structure or ground state is in some doubt; see the notes after the results.", "values": {"band_gap_eV": 2.69, "gap_type": "direct", "valence_top_at": "zone-boundary point k = (0, 1, 0)", "conduction_bottom_at": "zone-boundary point k = (0, 1, 0)", "least_direct_gap_eV": 2.69, "sizes_of_the_largest_moments_within_atomic_spheres_μB": {"Ti": 0.83}}, "structure": {"cell": {"a": 6.39, "b": 10.941, "c": 12.253, "beta": 90.3}, "sites": [["Na", "4a", 0, 0, 0], ["Mg", "4e", 0, 0.3319, 0.25], ["Ti", "4e", 0, 0.6675, 0.25], ["Cl", "8f", 0.1407, 0.4971, 0.8642], ["Cl", "8f", 0.1755, 0.1832, 0.8643], ["Cl", "8f", 0.1838, 0.1764, 0.3634]], "relaxed_in": "r²SCAN+U (U = 1.4 eV on Ti)", "starting_structure": "a calculated one from the Alexandria database"}, "ground_state": {"method": "r²SCAN+U", "program": "dft", "energy_above_hull_meV_per_atom": 0, "band_gap_eV": 1.71, "magnetic_order": "ferromagnetic", "kind_of_order_is_decided_in_this_method": false}, "notes_on_the_results": {"notes": ["Both edges belong to the majority spin.", "The remaining notes are on the crystal's structure and ground state.", "The crystal's relaxation began in space group P-31c with 18 atoms in the primitive cell, and didn't keep that symmetry.", "The magnetic order is undecided, since the lowest states are too close to rank with confidence."]}, "run_times": {"this_property": ["HSE06 single point with band energies (18 atoms, 24 k-points, bands at 2 k-points, spin-polarised): 59 s on 16 vCPUs (Intel Xeon)."]}}